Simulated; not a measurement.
{"formula": "NiPd3As2", "space_group": "Ibam", "property": "Bader charges", "method": {"name": "r²SCAN, with Bader's analysis of the density", "program": "our DFT code", "known_error": "In our tests on over 100 crystals, our DFT code's and VASP's mean charges of an element differed by 0.01 e in the median, and by about 0.3 e at most, in perchlorates, where our DFT code's match a calculation with all the electrons."}, "notes": ["Sites are numbered by element in the order of the structure's list, and are given only where an element's atoms differ by 0.05 e or more.", "A Bader charge is not an oxidation state: in a salt it's usually smaller, and in an alloy it also counts how the atoms share the space.", "Our own script averages the atoms' charges, and gives any maximum of the density on a bond between two like atoms of a non-metal or metalloid to those atoms.", "Electrons between the atoms, as in an electride, count as an atom's unless the density has a maximum there."], "structure": {"cell": {"a": 5.807, "b": 12.078, "c": 5.24}, "sites": [["Ni", "4a", 0, 0, 0.25], ["Pd", "4b", 0.5, 0, 0.25], ["Pd", "8j", 0.2164, 0.178, 0], ["As", "8j", 0.2252, 0.8772, 0]], "relaxed_in": "r²SCAN", "starting_structure": "a calculated one from the Alexandria database"}, "values": {"mean_charges_e": {"Ni": 0.15, "Pd": -0.04, "As": -0.01}, "charges_of_unlike_sites_e": {"Pd1": -0.09, "Pd2": -0.02}, "mean_basin_volumes_Å3": {"Ni": 10.6, "Pd": 16.6, "As": 15.7}}, "ground_state": {"method": "r²SCAN", "program": "our DFT code", "energy_above_hull_meV_per_atom": 61, "magnetic_order": "none"}, "run_times": {"this_property": ["Our DFT code, r²SCAN single point with Bader charges (12 atoms, 480 k-points): 94 s on 4 vCPUs (Intel Xeon)."]}}